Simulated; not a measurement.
{"formula": "RbPrSiTe4", "space_group": "P2_1/m", "property": "effective masses", "method": {"name": "r²SCAN+rVV10 without spin–orbit coupling or phonons, as the bare bands' conductivity masses, averaged over each edge's carriers at 300 K", "program": "Our DFT code and BoltzTraP2 26.3.1", "known_error": "We have no test with 4f electrons in the core, and in our tests against HSE06 with spin–orbit coupling, r²SCAN's mean masses were 8% off for the electrons of 12 semiconductors and 13% off for the holes of nine, which were mostly too light."}, "notes": ["A carrier's mass is the harmonic mean over directions.", "The distance to the next band is the least at one k-point, among the states within 0.1 eV of the edge.", "Spin–orbit coupling on its heavy atoms can change the masses markedly.", "Real 4f levels, which are left out, can lie within the gap, and then take the place of a band edge.", "Coordinates of k are in the reciprocal axes of the conventional cell.", "The remaining notes are on the crystal's structure and ground state.", "Pr is calculated as trivalent, with its 4f electrons held in the core, so their moment and levels are left out. Its PAW file is pslibrary's, regenerated with an added f projector that was set by agreement with VASP.", "The gap in r²SCAN+rVV10 is typically 20 to 30% too narrow, by our tests.", "With spin–orbit coupling a gap in r²SCAN+rVV10 is usually too narrow, so it needn't be nearer the real one than the gap without.", "The ground state's values with spin–orbit coupling are our DFT code's without it, plus the changes that VASP finds in r²SCAN, since our DFT code can't add it with our PAW files that hold 4f electrons in the core."], "caution": "The crystal's structure or ground state is in some doubt; see the notes after the results.", "structure": {"cell": {"a": 7.246, "b": 7.526, "c": 9.825, "beta": 108.65}, "sites": [["Rb", "2e", 0.2463, 0.25, 0.0594], ["Pr", "2e", 0.2335, 0.25, 0.5546], ["Si", "2e", 0.7872, 0.25, 0.6803], ["Te", "2e", 0.584, 0.25, 0.421], ["Te", "2e", 0.5953, 0.25, 0.8494], ["Te", "4f", 0.0166, 0.5091, 0.7216]], "relaxed_in": "r²SCAN+rVV10", "starting_structure": "a calculated one from the Alexandria database"}, "values": {"electron_mass_mₑ": 0.71, "electron_masses_by_direction_mₑ": {"along b": 0.39, "at 4° from a": 0.67, "at 4° from the normal to the ab plane": 6.3}, "electron_density_of_states_mass_mₑ": 1.1, "effective_density_of_conduction_states_at_300_K_per_cm3": 2.9e+19, "conduction_bottom_at": "zone-boundary point k = (0.5, 0, 0)", "distance_to_the_next_conduction_band_eV": 0.28, "hole_mass_mₑ": 0.6, "hole_masses_by_direction_mₑ": {"along b": 0.24, "at 7° from a": 2.4, "at 7° from the normal to the ab plane": 2.5}, "hole_density_of_states_mass_mₑ": 1.0, "effective_density_of_valence_states_at_300_K_per_cm3": 2.6e+19, "valence_top_at": "Γ", "distance_to_the_next_valence_band_eV": 0.3}, "ground_state": {"method": "r²SCAN+rVV10", "program": "our DFT code", "energy_above_hull_meV_per_atom": 3, "magnetic_order_without_4f_moments": "none"}, "notes_on_the_results": {"notes": ["The remaining notes are on the crystal's structure and ground state.", "The ground state's band edges weren't searched for again with spin–orbit coupling, so its gap with that may be too wide."]}, "run_times": {"this_property": ["Our DFT code, r²SCAN+rVV10 single point with band energies, 6 runs (14 atoms, 24 k-points): from 13 s (bands at 39 k-points) to 76 s (bands at 320 k-points) on 16 vCPUs (Intel Xeon), summing to 4.6 min.", "BoltzTraP2, band interpolation and Boltzmann transport (14 atoms, 5 bands, 736 irreducible k-points): 29 s on 4 vCPUs (AMD EPYC).", "Together these used 75 vCPU-minutes."]}}